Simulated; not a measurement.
{"formula": "Ti3FeCo2", "space_group": "P-3m1", "property": "plasma frequency and Fermi velocity", "method": {"name": "r²SCAN", "program": "The DFT code and BoltzTraP2 26.3.1", "known_error": "In our tests on 28 metals, its plasma frequencies missed the measured ones by 13% in the median and were mostly too high, most of all in the magnets Fe and FeSn, at 1.7 and 2.6 times the measured."}, "notes": ["BoltzTraP2 interpolated the bands from 2719 irreducible k-points. The sums over the Fermi surface are at 300 K, without spin–orbit coupling. The plasma frequency is Drude's, unscreened. All electrons are taken to have one mean free path λ, which isn't calculated. Correlations that make electrons heavier are left out.", "These are the figures of the magnetic order that is given, and can change much with that order.", "The remaining notes are on the crystal's structure and ground state.", "r²SCAN can give a metal moments that are too large, or that the real one lacks, and can choose the wrong order."], "values": {"plasma_frequency_eV": 4.03, "rms_fermi_velocity_1e5_m_per_s": 4.2, "resistivity_times_mean_free_path_1e-16_ohm_m2": 13.3, "lowest_plasma_frequency_eV": 3.88, "highest_plasma_frequency_eV": 4.1, "resistivity_times_mean_free_path_along_best_axis_1e-16_ohm_m2": 12.9, "resistivity_times_mean_free_path_along_worst_axis_1e-16_ohm_m2": 14.4, "spin_polarisation_of_current_percent": 50}, "structure": {"cell": {"a": 4.218, "c": 10.336}, "sites": [["Ti", "2c", 0, 0, 0.2479], ["Ti", "2d", "1/3", "2/3", 0.0832], ["Ti", "2d", "1/3", "2/3", 0.5855], ["Fe", "2d", "1/3", "2/3", 0.8329], ["Co", "1a", 0, 0, 0], ["Co", "1b", 0, 0, 0.5], ["Co", "2d", "1/3", "2/3", 0.3347]], "relaxed_in": "r²SCAN", "starting_structure": "a calculated one from the Alexandria database"}, "ground_state": {"method": "r²SCAN", "program": "dft", "energy_above_hull_meV_per_atom": 0, "magnetic_order": "ferrimagnetic"}, "notes_on_the_results": {"notes": ["The plasma frequency is 4.10 eV in the ab plane and 3.88 along c, with a root mean square of 4.03.", "The resistivity times λ is 12.9 × 10⁻¹⁶ Ω m² in the ab plane and 14.4 along c, with a harmonic mean of 13.3.", "The mean plasma frequency is 3.49 eV for the majority spin and 2.03 eV for the minority spin, which add in squares. In these sums the two spins have 0.38 and 0.09 states per eV and atom, with root-mean-square velocities of 4.05 and 4.76 × 10⁵ m/s. With one relaxation time, the current's spin polarisation is 50%, in favour of the majority spin."]}, "run_times": {"this_property": ["r²SCAN single point with band energies, 16 runs (12 atoms, 576 k-points, spin-polarised): from 18 s (bands at 68 k-points) to 43 s (bands at 320 k-points) on 16 vCPUs (AMD EPYC), summing to 9.1 min.", "BoltzTraP2, band interpolation and Boltzmann transport, 5 runs (12 atoms): from 5 s (12 bands, 68 irreducible k-points) to 52 s (13 bands, 2,719 irreducible k-points) on 4 vCPUs (AMD EPYC), summing to 83 s.", "Together these used 2.5 vCPU-hours."]}}